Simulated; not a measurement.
{"formula": "Co2Rh2Ir3", "space_group": "C2/m", "property": "magnetocrystalline anisotropy and orbital moments", "method": {"name": "r²SCAN with spin–orbit coupling, in the projected form, by second variation, summed by tetrahedra", "program": "dft", "known_error": "On 20 ferromagnetic metals in our tests, given their measured structures and orders, it had the measured easy direction for 16 and the anisotropy constant within a factor of two for 10, but another order can reverse its sign. r²SCAN has no unique form for spins that can tilt. On 60 random magnets with small cells, in the DFT code but with smearing, older PAW data and coarser k-meshes, the spin–orbit part in its multicollinear form, which we trust less, differed from the projected form's by a median of 21%, and had the other sign for 6. In the projected form, second variation came within 10% of self-consistent runs for 56 of the 58 of those that had both."}, "notes": ["With so heavy an element, second variation can be a third off a self-consistent result.", "The anisotropy is for 0 K, and includes the dipolar energy. We haven't tested the orbital moments against measurements.", "An element's sites are numbered as they come in the structure.", "The remaining notes are on the crystal's structure and ground state.", "r²SCAN puts the magnetic metals Cr, Fe and Co too low in energy beside many of their compounds, so one that has been made can seem unstable, most of all where that element is among its competing phases.", "r²SCAN can give a metal moments that are too large, or that the real one lacks, and can choose the wrong order."], "structure": {"cell": {"a": 8.801, "b": 2.677, "c": 7.892, "beta": 95.69}, "sites": [["Co", "4i", 0.4309, 0, 0.716], ["Rh", "4i", 0.2855, 0, 0.1456], ["Ir", "2a", 0, 0, 0], ["Ir", "4i", 0.1411, 0, 0.5665]], "relaxed_in": "r²SCAN", "starting_structure": "a calculated one from the Alexandria database"}, "values": {"anisotropy_constant_MJ_per_m3": 3.17, "anisotropy_energy_meV_per_magnetic_atom": 0.92, "easy_axis": "[−0.26 0 1]", "hard_axis": "[1 0 0.42]", "direction_is_clear_of_the_k_point_error": true, "orbital_moments_μB": {"spins along [−0.26 0 1]": {"Co": 0.096, "Rh": 0.002, "Ir2": -0.015}, "spins along b": {"Co": 0.086, "Rh": -0.011, "Ir2": -0.033}}}, "ground_state": {"method": "r²SCAN", "program": "dft", "energy_above_hull_meV_per_atom": 49, "magnetic_order": "antiferromagnetic"}, "notes_on_the_results": {"notes": ["In the calculated order, spins are parallel out to 3.73 Å, and opposed in all of the Co–Co pairs at 4.53 Å and in none at 4.60 Å. The real crystal's pattern can be another.", "Spin–orbit coupling is added to the collinear state by second variation. In r²SCAN the spin moments within atomic spheres are Co ±1.93, Rh ±0.05 μB.", "The easiest direction is [−0.26 0 1]. Spins along b cost 0.92 meV per magnetic atom more, and along [1 0 0.42], the hardest, 1.66. The barrier between the first two is K = 3.17 MJ/m³, to within about 0.23 from the k-points and how they are summed.", "In meV per magnetic atom, the energy along b less that along [−0.26 0 1] is made of +1.09 from spin–orbit coupling in second variation with smearing, −0.13 from removing the smearing and −0.04 from the dipolar fields between the atoms (without a sample's shape). Half the change in each element's spin–orbit energy is Co −0.44, Rh +0.12, Ir +1.50. That splits what two elements cause together equally between them, and would add up to the first part if second order were exact.", "Orbital moments are means over a site's atoms, projected on orthogonalised (Löwdin) atomic orbitals, in second variation, and positive where parallel to the atom's spin.", "The dipolar part is summed over the spin density of the run without spin–orbit coupling. It leaves out each atom's field on itself, taking an atom to be all the points that lie nearest to it.", "In its projected form, r²SCAN sees the spin density only along the direction that is being tested, so a tilt of the spins away from that direction has no exchange field.", "The finest k-mesh has 6,480 points. The directions' energies are summed on it by tetrahedra, which have no smearing but converge more slowly with the k-mesh. The density, the spin and orbital moments and the elements' shares have a Gaussian smearing of 0.1 eV. The PAW data and the cutoff, of 627 eV, are the defaults of the DFT code."]}, "run_times": {"this_property": ["r²SCAN single point (14 atoms, 240 k-points, spin-polarised): 62 s on 8 vCPUs (Intel Xeon).", "NumPy and SciPy, dipolar sum over the spin density: 7 s on 8 vCPUs (Intel Xeon).", "r²SCAN single point with force-theorem magnetic anisotropy, continued from the converged state, 2 runs (14 atoms, 240 k-points, spin-polarised): 10 min (1,920-point k-mesh for the non-self-consistent bands) and 27 min (6,480-point k-mesh for the non-self-consistent bands) on 8 vCPUs (Intel Xeon).", "Together these used 5.1 vCPU-hours."]}}